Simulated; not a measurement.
{"material": "amorphous Ta₅₈Nb₄₂ oxide", "family": "optical oxide films and glasses", "design": {"base": "Ta", "second": "Nb", "second_percent": 42, "third": null, "third_percent": 0, "fourth": null, "fourth_percent": 0}, "nominal_atomic_percent": {"Nb": 12.0, "O": 71.43, "Ta": 16.57}, "method": "The learned potential PET-MAD-S 1.6 cooled 6 melts of about 98 atoms (starting temperature 4000 to 4500 K) at 88 to 98 K/ps, with its pressure corrected to DFT's, to 45% of their starting temperature, and then to 300 K in a few ps. r²SCAN+rVV10 then relaxed each glass's atoms and volume at 0 K. Springs kept the hot anions from pairing. So fast a quench leaves more disorder than a real glass has, and the composition may really crystallise or unmix. VASP then calculated the cells in r²SCAN+rVV10 at one k-point, without spin. A cell counts as relaxed if no force is over 0.15 eV/Å. A learned potential proposes how the ions follow a strain or a field, and directions in which it slides are pinned. That can leave one cell's modulus a fifth too high. The moduli are Voigt's averages, an upper bound. Neighbours are counted within 1.32 times the cation's usual distance to its three nearest anions, and their means are over the cations. The mean bond length averages each kind of bond's median. The formation energy is from the elements' crystals and molecules, whose runs had their own cutoff and k-meshes, with no correction. The electrons' responses are plain r²SCAN's. The spectrum is of independent electrons on a finer mesh, with the empty bands raised by HSE06's shift. Tauc's line is fitted where α is 30,000 to 200,000 per cm, and no gap is given where it ends well below the cells' lowest transitions. The index is at 633 nm, from ε∞ in a finite field, with that spectrum's dispersion.", "check_against_measurements": {"summary": "Against measurements on dense films and bulk glasses of oxides and oxynitrides, this method's mean error, and its root-mean-square error in a change, were: density 1% low and 5% (45 cases); Young's modulus 18% low and 21% (29 cases); index 1% high and 3% (34 cases); dielectric constant κ 3% low and 37% (76 cases); Tauc gap 13% low and 23% (31 cases, and 1 with no value). Over amorphous materials of all sorts, they were 1% high and 2% for 50 bond lengths, and 1% high and 13% for 53 coordination numbers. No formation energy or thermal conductivity was compared.", "properties": {"density": {"bar": "met", "least_change_taken_as_resolved": "12%"}, "Young's modulus": {"bar": "missed, with an error in a change of 21% (23% among films), against a bar of 11% and 64% for predicting no change", "least_change_taken_as_resolved": "26%"}, "refractive index": {"bar": "missed, with an error in a change of 4.1% among films, against a bar of 3.5% and 19% for predicting no change", "least_change_taken_as_resolved": "7%"}, "dielectric constant κ": {"bar": "missed, with an error in a change of 37% (45% among films), against a bar of 15% and 90% for predicting no change", "least_change_taken_as_resolved": "57%"}, "Tauc gap": {"bar": "missed, with an error in a change of 23%, against a bar of 9% and 39% for predicting no change", "least_change_taken_as_resolved": "26%"}, "mean bond length": {"bar": "missed, with an error in a change of 2.7% among films, against a bar of 2% and 22% for predicting no change", "least_change_taken_as_resolved": "4%"}, "mean coordination number": {"bar": "missed, with an error in a change of 13% (15% among films), against a bar of 10% and 69% for predicting no change", "least_change_taken_as_resolved": "17%"}}}, "density_g_per_cm3": {"mean": 5.801, "standard_error": 0.067, "cells": 6}, "youngs_modulus_gpa": {"mean": 73.649, "standard_error": 2.573, "cells": 6}, "refractive_index": {"mean": 2.087, "standard_error": 0.01, "cells": 4}, "static_dielectric_constant": {"mean": 19.426, "standard_error": 0.485, "cells": 4}, "tauc_gap_ev": {"mean": 4.366, "standard_error": 0.037, "cells": 4}, "mean_coordination": {"mean": 5.482, "standard_error": 0.042, "cells": 6}, "mean_bond_length_angstrom": {"mean": 1.947, "standard_error": 0.004, "cells": 6}, "formation_energy_ev_per_atom": {"mean": -2.935, "standard_error": 0.005, "cells": 6}, "reuss_lower_bound_on_youngs_modulus_gpa": 64.833, "neighbours": {"Nb": {"O": {"number": 5.521, "median_distance_angstrom": 1.95}}, "O": {"Nb": {"number": 0.933, "median_distance_angstrom": 1.95}, "Ta": {"number": 1.26, "median_distance_angstrom": 1.945}}, "Ta": {"O": {"number": 5.454, "median_distance_angstrom": 1.945}}}, "spectrum": {"note": "Near and below the gap it includes the defect states that so fast a quench leaves.", "photon_energy_ev": [3.4, 3.9, 4.4, 4.9, 5.4, 5.9, 6.4, 6.9, 7.4], "epsilon_2": [0.0, 0.0, 0.048, 0.914, 2.995, 4.897, 5.463, 5.377, 4.802]}, "notes_on_the_results": {"remarks": ["HSE06's highest filled and lowest empty levels at Γ, which may be a defect's, lie 4.26, 4.46, 4.31, 4.48 eV apart in the cells. It puts the six levels on each side of the gap 1.06 eV further apart, on average, than r²SCAN does.", "Tauc's line is fitted to the cells' mean r²SCAN spectrum of independent electrons, raised by that much, where α is 30,000 to 200,000 cm⁻¹. α first reaches 10,000 cm⁻¹ at 4.55 eV and 100,000 cm⁻¹ at 5.00 eV.", "The cells' own indices are 2.063, 2.084, 2.089, 2.110, and those cells' mean density is 5.814 g/cm³."]}, "run_times": ["melt and quench on the learned potential PET-MAD-S 1.6 (with VASP's single points, to correct its pressure), 2 runs (98 atoms): 5,675 to 8,318 s each on 4 vCPUs (AMD EPYC).", "r²SCAN+rVV10 relaxation in VASP, 6 runs (98 atoms): 433 to 1,427 s each on 16 vCPUs (AMD EPYC, Intel Xeon).", "r²SCAN response to a field in VASP, 4 runs (98 atoms): 1,511 to 2,207 s each on 16 vCPUs (AMD EPYC, Intel Xeon).", "r²SCAN response to a field in VASP (again, by damped steps, as the Born charges had missed their sum rule), 3 runs (98 atoms): 3,010 to 7,017 s each on 16 vCPUs (AMD EPYC, Intel Xeon).", "r²SCAN+rVV10 force constants in VASP, 4 runs (98 atoms): 522 to 854 s each on 16 vCPUs (AMD EPYC, Intel Xeon).", "r²SCAN+rVV10 elastic constants in VASP, 6 runs (98 atoms): 899 to 1,463 s each on 16 vCPUs (AMD EPYC, Intel Xeon).", "HSE06 levels in VASP, 4 runs (98 atoms): 217 to 426 s each on 16 vCPUs (AMD EPYC, Intel Xeon).", "r²SCAN optical spectrum in VASP, 4 runs (98 atoms): 503 to 1,231 s each on 16 vCPUs (AMD EPYC, Intel Xeon).", "melt and quench on the learned potential PET-MAD-S 1.6, 4 runs (98 atoms): 7,927 to 10,199 s each on 4 vCPUs (AMD EPYC)."]}